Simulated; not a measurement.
{"formula": "VMoPd", "space_group": "P4/nmm", "property": "magnetic moments under pressure", "method": {"name": "r²SCAN, from cells of slightly less and more volume with the shape and atoms relaxed, at 0 K", "program": "dft", "known_error": "In our tests of r²SCAN on three strongly magnetic metals, the net moment's fall with pressure was within 12% of the measured one in two of them, but three times too small in YFe₂, and in 29 crystals whose d ln m/d ln V was 1 or more, another meta-GGA found no magnetic order in half, and typically differed by a factor of two in the rest."}, "caution": "Some of these results are doubtful; see the notes after them.", "structure": {"origin_choice": 2, "cell": {"a": 3.113, "c": 9.048}, "sites": [["V", "2c", 0.25, 0.25, 0.2445], ["Mo", "2c", 0.25, 0.25, 0.5856], ["Pd", "2c", 0.25, 0.25, 0.9046]], "relaxed_in": "r²SCAN", "starting_structure": "a calculated one from the Alexandria database"}, "values": {"log_moment_slope_with_log_volume": 16.3, "hydrostatic_bulk_modulus_GPa": 216}, "ground_state": {"method": "r²SCAN", "program": "dft", "energy_above_hull_meV_per_atom": 69, "magnetic_order": "ferromagnetic", "kind_of_order_is_decided_in_this_method": false}, "notes_on_the_results": {"notes": ["With 2% less and more volume (steps of 0.02 in ln V), and the shape and atoms relaxed, in the same magnetic order, the pressure changes by +4.57 and −4.08 GPa, which is a bulk modulus of 216 GPa. Each 1% of volume changes a by 0.27% and c by 0.46%.", "The integral of the spin density's size, which is 0.13 μB per atom, changes by −29.47% when squeezed and by +35.74% when stretched, so d ln m/d ln V is 16.30. The net moment changes by −0.066 and +0.078 μB per formula unit.", "Its elastic constants didn't settle whether the structure is mechanically stable, and these results are for it with its symmetry kept.", "The remaining notes are on the crystal's structure and ground state.", "The magnetic order is undecided, since the lowest states are too close to rank with confidence. DFT often gives a metal weak moments that the real one lacks, so this one's may not be real."]}, "run_times": {"this_property": ["r²SCAN relaxation in a fixed cell, 7 runs (6 atoms, 968 k-points, spin-polarised): from 12 s (2 steps) to 23 s (4 steps) on 16 vCPUs, summing to 2.2 min."]}}